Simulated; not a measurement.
{"formula": "In5Sb", "space_group": "Amm2", "property": "plasma frequency and Fermi velocity", "method": {"name": "r²SCAN", "program": "The DFT code and BoltzTraP2 26.3.1", "known_error": "In our tests on 28 metals, its plasma frequencies missed the measured ones by 13% in the median and were mostly too high, most of all in the magnets Fe and FeSn, at 1.7 and 2.6 times the measured."}, "notes": ["BoltzTraP2 interpolated the bands from 913 irreducible k-points. The sums over the Fermi surface are at 300 K, without spin–orbit coupling. The plasma frequency is Drude's, unscreened. All electrons are taken to have one mean free path λ, which isn't calculated. Correlations that make electrons heavier are left out."], "structure": {"cell": {"a": 6.413, "b": 4.208, "c": 12.203}, "sites": [["In", "2a", 0, 0, 0], ["In", "2a", 0, 0, 0.3158], ["In", "2b", 0.5, 0, 0.3342], ["In", "4c", 0.251, 0, 0.6645], ["Sb", "2b", 0.5, 0, 0.0164]], "relaxed_in": "r²SCAN", "starting_structure": "a calculated one from the Alexandria database"}, "values": {"plasma_frequency_eV": 6.32, "rms_fermi_velocity_1e5_m_per_s": 10.6, "resistivity_times_mean_free_path_1e-16_ohm_m2": 13.7, "lowest_plasma_frequency_eV": 5.28, "highest_plasma_frequency_eV": 7.27, "resistivity_times_mean_free_path_along_best_axis_1e-16_ohm_m2": 10.9, "resistivity_times_mean_free_path_along_worst_axis_1e-16_ohm_m2": 18.3}, "ground_state": {"method": "r²SCAN", "program": "dft", "energy_above_hull_meV_per_atom": 97, "magnetic_order": "none"}, "notes_on_the_results": {"notes": ["The plasma frequency is 7.27 eV along b, 6.25 along a and 5.28 along c, with a root mean square of 6.32. On their own k-mesh, these sums have 0.38 states per eV and atom at the Fermi level.", "The resistivity times λ is 10.9 × 10⁻¹⁶ Ω m² along b, 13.7 along a and 18.3 along c, with a harmonic mean of 13.7.", "The remaining notes are on the crystal's structure and ground state.", "The crystal's relaxation began in space group Cm with 6 atoms in the primitive cell, and ended within 0.03 Å of the higher symmetry of space group Amm2."]}, "run_times": {"this_property": ["r²SCAN single point with band energies, 5 runs (6 atoms, 288 k-points): from 11 s (bands at 320 k-points) to 22 s (bands at 353 k-points) on 16 vCPUs (Intel Xeon), summing to 81 s.", "BoltzTraP2, band interpolation and Boltzmann transport, 3 runs (6 atoms, 6 bands): from 8 s (353 irreducible k-points) to 10 s (913 irreducible k-points) on 4 vCPUs (AMD EPYC), summing to 28 s.", "Together these used 23 vCPU-minutes."]}}